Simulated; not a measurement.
{"formula": "La4Pt2I3", "space_group": "P-3m1", "property": "orbital make-up of the electronic states", "method": {"name": "r²SCAN+rVV10, with Löwdin's projections of the states", "program": "our DFT code", "known_error": "In our tests on 61 crystals, our DFT code and VASP agreed within 0.05 eV on a centre and 1 point on a share nine times in ten, but another choice of orbitals often changes a share by 10 to 60% of itself, and typically moves a centre by 0.1 eV, or by 0.3 for an early metal's d and 0.7 for a metal's p."}, "notes": ["Our DFT code projects the states on free atoms' orbitals, made orthogonal by Löwdin's method, and our own script averages over energy, so counts and shares are approximate.", "A shell's centre is the mean energy of the middle 80% of its filled states, over all its element's atoms, and its marks are the means around their 10% and 90% points. Its count includes its share of the bonds, so a formally empty shell has one too.", "Energies are from the Fermi level, and states are counted down to −12 eV, or −17 for La 5d and I 5p. A shell may have gaps between its marks, so its centre is a mean and needn't be a level. Weight in a distant band can pull a mark far out, and the centre too.", "Densities of states are of both spins, and are converged to about 5%, except beside narrow peaks and in dips. Those at the Fermi level are averaged over about 0.1 eV, so beside a steep edge they take in its tail.", "The rest of the states lies in shells that aren't named, such as most elements' outer s, or in no orbital, as between the atoms. Most metals' empty p shells aren't projected on, so their neighbours' counts and shares take in part of that weight.", "The d shell of La is wide enough to take in part of the neighbours' states, so its weight in the filled states and at the Fermi level can be too high.", "The f shell of La is empty in the free atom, so its count is mixed in from other states, and its weight in the filled states and at the Fermi level depends much on the projection.", "These states are calculated without spin–orbit coupling, which would split I 5p and Pt 5d."], "values": {"filled_shells": {"La 5d": {"electrons_per_atom": 2.0, "centre_eV": -2.79, "lower_mark_eV": -5.5, "upper_mark_eV": -0.3}, "La 4f": {"electrons_per_atom": 0.2, "centre_eV": -2.77, "lower_mark_eV": -4.2, "upper_mark_eV": -0.3}, "Pt 5d": {"electrons_per_atom": 8.8, "centre_eV": -3.92, "lower_mark_eV": -4.4, "upper_mark_eV": -3.5}, "I 5p": {"electrons_per_atom": 5.2, "centre_eV": -4.03, "lower_mark_eV": -5.6, "upper_mark_eV": -2.8}}, "states_at_the_fermi_level_per_eV_per_atom": 0.73, "mean_states_per_eV_per_atom_in_ranges_from_the_fermi_level": {"−1.5 to 0 eV": 0.37, "−0.3 to 0 eV": 0.41, "0 to 0.3 eV": 0.87, "0 to 1.5 eV": 0.88}, "shares_at_the_fermi_level_percent": {"La 5d": 65, "La 4f": 8, "I 5p": 3, "Pt 5d": 2, "the rest": 22}, "states_at_the_fermi_level_per_eV_per_atom_of_its_element": {"La 5d": 1.08, "La 4f": 0.13, "Pt 5d": 0.056, "I 5p": 0.066}}, "structure": {"cell": {"a": 4.278, "c": 19.319}, "sites": [["La", "2c", 0, 0, 0.298], ["La", "2d", "1/3", "2/3", 0.131], ["Pt", "2d", "1/3", "2/3", 0.7903], ["I", "1a", 0, 0, 0], ["I", "2d", "1/3", "2/3", 0.4124]], "relaxed_in": "r²SCAN+rVV10", "starting_structure": "a calculated one from the Alexandria database"}, "ground_state": {"method": "r²SCAN+rVV10", "program": "our DFT code", "energy_above_hull_meV_per_atom": 13, "magnetic_order": "none"}, "notes_on_the_results": {"notes": ["Within 1.5 eV of the Fermi level the density of states, per eV and atom and averaged over about 0.1 eV, is highest (1.98) at the upper end of that range. Unaveraged, it is under 0.002, as in a gap or a very light band, from about −2.53 to −1.48 eV."]}, "run_times": {"this_property": ["Our DFT code, r²SCAN+rVV10 single point with density of states (9 atoms, 300 k-points, 1,296-point k-mesh for the density of states): 43 s on 16 vCPUs (Intel Xeon)."]}}